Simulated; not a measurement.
{"material": "amorphous SiO₂/largely crystalline HfO₂ with an oxide layer of 75% Ge and 25% Ba", "family": "dipole layers between amorphous silica and largely crystalline hafnia", "design": {"dopant": "Ba", "codopant": "Ge", "share": 75}, "added_cations_1e14_per_cm2": {"Ba": 1.81, "Ge": 5.44}, "method": "Learned potentials made this structure. NEP89 quenched the two films, and PET-MAD relaxed them, and then, with every mass set to 25 u, melted the middle of the stack at 5000 K, held it at 3200 K for 4.5 ps, cooled it to 1400 K in 9 ps and then to 100 K, and relaxed it. r²SCAN at 500 eV (PAW, Γ point, dipole correction) then relaxed it for up to 12 steps, towards 0.12 eV/Å. Atoms tagged 0 stayed where the potentials put them, and those tagged 2 moved as one body. The undoped stacks' and crystalline oxides' values were calculated beforehand in the DFT code, with the same PAW files. A threshold shift is the vacuum step of a blank, which is the same stack with a layer of HfO₂, less this stack's.", "check_against_measurements": "This method missed its check: for six elements, differences between mean shifts were 0.32 V off, where 0.25 was allowed and predicting no change gives 0.44. That supports a large change's direction, and not its size. The other quantities are unchecked. No measured shift was compared for Ba. No measured shift was compared for Ge.", "limits": "There is no silicon channel, gate metal or fixed charge, and the layer was put at the interface by hand. The potentials have no explicit long-range electrostatics. PET-MAD's energies favour large dipoles more than r²SCAN's do, so it probably exaggerates differences between layers. The slab's free faces can set its gap. The melt's height is fixed by an assumed volume for each oxide, which the added thickness mostly repeats.", "note": "This is one small glass. Its step scatters from glass to glass by 0.6 to 1.2 V, depending on the layer, so only the mean of many is a prediction. A state's shares are as the DFT code divides it among the atoms, and another division would give other shares.", "zero_of_the_shifts": "The blank only adds HfO₂ to HfO₂, which should shift nothing, yet its vacuum step lies 0.26 ± 0.05 V from that of the stack with no layer, for an unknown cause. So the zero of these shifts is unsure by about that much, and those from the blank were mostly more negative than the measured ones.", "threshold_shift_of_all_cells_V": {"mean": -0.513, "standard_error": 0.077, "cells": 126, "mean_from_the_stack_with_no_layer": -0.243}, "r2SCAN": {"vacuum_step_hafnia_less_silica_eV": -2.989, "slab_gap_eV": 3.13, "highest_filled_state_shares": {"O": 0.94, "Si": 0.04, "Hf": 0.0, "Ge": 0.0, "Ba": 0.02}, "lowest_empty_state_shares": {"O": 0.57, "Si": 0.01, "Hf": 0.19, "Ge": 0.23, "Ba": 0.01}, "threshold_shift_V": 1.712, "largest_force_left_eV_per_angstrom": 0.065, "dopants": {"Ba": {"effective_coordination_number": 4.72, "oxygen_bond_angstrom": 2.656, "share_of_its_oxygens_on_Si": 0.36, "share_of_its_oxygens_on_Hf": 0.45}, "Ge": {"effective_coordination_number": 4.04, "oxygen_bond_angstrom": 1.765, "share_of_its_oxygens_on_Si": 0.3, "share_of_its_oxygens_on_Hf": 0.45}}, "Si_O_Si_bridges": 45, "oxygens_on_one_Si": 7, "O_O_bonds": 0}, "structure_from_the_learned_potentials": {"cell_angstrom": [10.5, 10.5, 29.0], "elements": "O O O O O O Si O Si Si Si O O O O O Si Si Si O O O O O O Si Si Si O O O Si O O O O Si O O O O Si O O O O Si Si O O Si Si O O Si O O O O O Si Si Si Si O O O Si O O O Si O O Hf O O Hf Hf Hf O O O Hf O O O O Hf O O O Hf O O Hf O O O O Hf O Hf O O Hf O O O O O O Hf Hf Hf O Hf Hf O O O Hf Hf O Hf O O O Hf O Hf O O O O O O O O Hf Hf O O Hf O Ge Ba O O Ge O O Ba O O Ge O O O O O Ge O Ge Ge O", "tags": "0100011001001011101011011001110111101000011011110111000011000001101010102222111211211221221221212221112212222111221111111222111212112121212222111111111111111111111111", "positions_angstrom": [[2.609, 7.785, 8.104], [4.881, 4.922, 12.006], [5.663, 5.964, 8.321], [4.306, 8.141, 6.156], [8.296, 1.01, 5.993], [4.069, 7.34, 11.141], [8.312, 2.962, 10.674], [8.242, 5.737, 7.316], [5.286, 4.387, 8.255], [9.202, 4.723, 12.736], [10.488, 8.053, 6.27], [6.395, 3.799, 7.246], [2.243, 3.256, 12.298], [2.153, 3.563, 5.536], [5.042, 3.637, 9.667], [1.295, 9.871, 9.182], [1.473, 4.592, 11.95], [8.825, 5.439, 5.83], [1.295, 8.27, 8.888], [3.838, 4.085, 7.593], [5.029, 0.557, 10.33], [2.209, 6.017, 12.195], [0.274, 1.742, 5.826], [7.136, 4.05, 10.92], [6.876, 10.444, 12.186], [6.728, 1.001, 6.323], [0.624, 3.317, 6.07], [3.586, 9.235, 13.379], [7.824, 6.883, 9.572], [9.772, 0.217, 10.705], [6.477, 1.127, 7.951], [5.924, 0.076, 9.07], [0.268, 4.772, 13.076], [7.216, 9.76, 9.604], [5.431, 2.364, 12.089], [6.797, 8.0, 7.34], [0.359, 3.457, 9.234], [1.538, 8.068, 5.752], [9.853, 0.628, 8.021], [2.889, 5.972, 6.081], [6.051, 10.086, 5.899], [2.494, 7.42, 11.474], [0.926, 1.949, 9.658], [4.785, 4.361, 5.176], [3.02, 9.431, 14.954], [0.964, 4.492, 10.338], [5.483, 0.751, 11.881], [0.171, 0.519, 9.385], [9.567, 6.902, 5.532], [9.239, 3.398, 9.412], [8.07, 10.264, 10.925], [8.026, 7.243, 11.143], [9.976, 4.324, 5.5], [4.895, 9.647, 8.221], [7.15, 6.618, 8.134], [6.222, 2.207, 5.339], [2.344, 8.817, 12.408], [1.37, 7.563, 10.325], [7.487, 4.775, 5.067], [0.604, 3.731, 7.625], [3.409, 4.463, 6.059], [5.507, 8.925, 6.902], [6.265, 3.812, 5.625], [5.563, 3.728, 11.2], [10.427, 0.439, 16.404], [0.049, 7.833, 7.922], [9.188, 3.206, 12.041], [2.859, 7.511, 6.521], [6.635, 7.286, 11.92], [9.984, 9.557, 5.921], [7.74, 1.487, 10.552], [9.77, 0.587, 6.414], [8.892, 3.614, 21.919], [1.899, 8.865, 21.926], [7.143, 10.278, 22.404], [3.643, 1.219, 23.933], [0.173, 4.719, 20.238], [3.578, 0.818, 18.395], [1.906, 3.46, 19.768], [5.394, 2.366, 23.507], [1.889, 5.011, 18.304], [4.6, 8.015, 13.565], [3.648, 8.91, 23.884], [0.251, 0.833, 18.509], [5.491, 7.089, 18.294], [1.896, 6.143, 22.116], [7.145, 6.469, 23.928], [3.43, 7.503, 19.636], [7.144, 5.028, 22.403], [1.895, 3.615, 21.922], [8.859, 7.156, 18.26], [5.398, 3.612, 21.92], [3.644, 10.278, 22.408], [7.382, 0.056, 16.49], [8.894, 8.863, 21.922], [7.252, 6.003, 18.501], [0.146, 6.469, 23.93], [5.393, 0.891, 22.118], [7.145, 1.22, 23.929], [0.149, 10.018, 20.233], [10.472, 5.84, 18.437], [8.91, 6.034, 11.823], [8.894, 2.366, 23.504], [3.646, 3.661, 23.878], [6.944, 4.775, 20.157], [1.897, 7.614, 23.508], [1.895, 0.893, 22.118], [0.144, 1.221, 23.931], [3.646, 6.467, 23.929], [8.941, 8.405, 15.57], [7.088, 5.798, 16.476], [3.744, 2.209, 19.837], [0.145, 10.28, 22.407], [3.645, 5.028, 22.402], [8.949, 8.483, 19.845], [5.963, 2.187, 18.078], [5.457, 3.344, 19.85], [3.69, 5.994, 18.33], [8.852, 4.592, 18.444], [4.942, 4.382, 17.886], [5.748, 6.064, 14.175], [5.395, 7.615, 23.504], [1.895, 2.366, 23.506], [0.144, 8.911, 23.882], [5.377, 8.602, 19.783], [3.658, 9.98, 20.293], [7.135, 2.154, 20.178], [8.894, 0.89, 22.116], [1.879, 8.781, 19.863], [5.393, 8.863, 21.919], [7.227, 0.665, 18.574], [7.172, 9.95, 20.214], [5.395, 6.14, 22.114], [1.82, 2.084, 18.234], [7.142, 8.912, 23.879], [0.922, 8.042, 17.013], [7.145, 3.662, 23.88], [10.184, 5.69, 16.399], [0.142, 3.662, 23.877], [0.144, 5.03, 22.404], [8.895, 7.615, 23.507], [8.896, 6.142, 22.116], [0.32, 7.443, 19.777], [8.921, 3.194, 19.87], [1.067, 7.458, 14.558], [2.246, 8.031, 15.764], [5.955, 8.258, 15.756], [6.036, 3.408, 15.315], [8.276, 4.667, 14.066], [5.147, 2.98, 16.719], [7.17, 7.478, 20.055], [0.206, 2.222, 20.086], [1.124, 1.263, 12.631], [2.006, 10.052, 18.292], [8.653, 8.715, 11.379], [10.288, 7.262, 15.768], [3.906, 1.8, 16.601], [4.273, 0.121, 12.873], [9.0, 9.766, 18.28], [3.431, 7.036, 16.551], [8.918, 1.796, 18.352], [5.153, 6.614, 12.445], [5.322, 10.022, 18.308], [6.82, 4.971, 14.961], [9.015, 9.964, 16.448], [3.728, 4.767, 20.197]]}, "structure_after_r2SCAN": {"cell_angstrom": [10.5, 10.5, 29.0], "elements": "O O O O O O Si O Si Si Si O O O O O Si Si Si O O O O O O Si Si Si O O O Si O O O O Si O O O O Si O O O O Si Si O O Si Si O O Si O O O O O Si Si Si Si O O O Si O O O Si O O Hf O O Hf Hf Hf O O O Hf O O O O Hf O O O Hf O O Hf O O O O Hf O Hf O O Hf O O O O O O Hf Hf Hf O Hf Hf O O O Hf Hf O Hf O O O Hf O Hf O O O O O O O O Hf Hf O O Hf O Ge Ba O O Ge O O Ba O O Ge O O O O O Ge O Ge Ge O", "tags": "0100011001001011101011011001110111101000011011110111000011000001101010102222111211211221221221212221112212222111221111111222111212112121212222111111111111111111111111", "positions_angstrom": [[2.609, 7.785, 8.104], [4.95, 4.97, 11.945], [5.663, 5.964, 8.321], [4.306, 8.141, 6.156], [8.296, 1.01, 5.993], [4.198, 7.414, 11.037], [8.377, 3.0, 10.652], [8.242, 5.737, 7.316], [5.286, 4.387, 8.255], [9.399, 4.798, 12.6], [10.488, 8.053, 6.27], [6.395, 3.799, 7.246], [2.427, 3.292, 12.19], [2.153, 3.563, 5.536], [5.099, 3.617, 9.662], [1.321, 9.884, 9.145], [1.664, 4.631, 11.85], [8.825, 5.439, 5.83], [1.298, 8.282, 8.87], [3.838, 4.085, 7.593], [5.101, 0.584, 10.337], [2.388, 6.063, 12.11], [0.274, 1.742, 5.826], [7.209, 4.092, 10.918], [6.993, 10.496, 12.187], [6.728, 1.001, 6.323], [0.624, 3.317, 6.07], [3.685, 9.31, 13.279], [7.82, 6.908, 9.562], [9.831, 0.257, 10.698], [6.477, 1.127, 7.951], [5.942, 0.068, 9.056], [0.454, 4.8, 12.974], [7.252, 9.784, 9.602], [5.542, 2.412, 12.098], [6.797, 8.0, 7.34], [0.417, 3.477, 9.22], [1.538, 8.068, 5.752], [9.853, 0.628, 8.021], [2.889, 5.972, 6.081], [6.051, 10.086, 5.899], [2.614, 7.478, 11.379], [0.964, 1.965, 9.647], [4.785, 4.361, 5.176], [3.124, 9.542, 14.848], [1.079, 4.524, 10.277], [5.604, 0.809, 11.862], [0.211, 0.538, 9.359], [9.567, 6.902, 5.532], [9.301, 3.451, 9.407], [8.142, 10.299, 10.893], [8.123, 7.272, 11.101], [9.976, 4.324, 5.5], [4.895, 9.647, 8.221], [7.15, 6.618, 8.134], [6.222, 2.207, 5.339], [2.469, 8.899, 12.285], [1.412, 7.588, 10.314], [7.487, 4.775, 5.067], [0.604, 3.731, 7.625], [3.409, 4.463, 6.059], [5.507, 8.925, 6.902], [6.265, 3.812, 5.625], [5.635, 3.756, 11.178], [10.725, 0.475, 16.089], [0.049, 7.833, 7.922], [9.298, 3.251, 11.996], [2.859, 7.511, 6.521], [6.794, 7.262, 12.002], [9.984, 9.557, 5.921], [7.809, 1.528, 10.533], [9.77, 0.587, 6.414], [9.2, 3.69, 21.621], [2.207, 8.941, 21.628], [7.45, 10.354, 22.106], [3.95, 1.295, 23.635], [0.486, 4.8, 19.956], [3.862, 0.868, 18.103], [2.211, 3.533, 19.464], [5.702, 2.442, 23.209], [2.189, 5.081, 18.028], [4.642, 8.042, 13.488], [3.956, 8.986, 23.586], [0.55, 0.907, 18.194], [5.782, 7.149, 18.057], [2.203, 6.219, 21.818], [7.453, 6.545, 23.63], [3.722, 7.575, 19.382], [7.452, 5.104, 22.105], [2.203, 3.691, 21.624], [9.168, 7.249, 17.993], [5.705, 3.688, 21.622], [3.951, 10.354, 22.11], [7.682, 0.157, 16.189], [9.202, 8.938, 21.624], [7.571, 6.096, 18.246], [0.453, 6.545, 23.633], [5.7, 0.967, 21.821], [7.452, 1.296, 23.631], [0.452, 10.112, 19.93], [10.795, 5.942, 18.155], [9.11, 6.087, 11.671], [9.201, 2.442, 23.206], [3.953, 3.736, 23.58], [7.228, 4.847, 19.874], [2.204, 7.69, 23.21], [2.202, 0.968, 21.82], [0.451, 1.296, 23.633], [3.954, 6.543, 23.631], [9.191, 8.452, 15.301], [7.347, 5.916, 16.26], [4.043, 2.278, 19.538], [0.452, 10.355, 22.109], [3.952, 5.104, 22.104], [9.251, 8.578, 19.554], [6.243, 2.25, 17.79], [5.75, 3.411, 19.546], [3.996, 6.064, 18.059], [9.16, 4.691, 18.196], [5.169, 4.411, 17.583], [5.784, 6.082, 14.12], [5.703, 7.691, 23.206], [2.202, 2.441, 23.208], [0.451, 8.987, 23.584], [5.67, 8.669, 19.492], [3.947, 10.066, 19.993], [7.434, 2.229, 19.881], [9.202, 0.966, 21.818], [2.173, 8.842, 19.57], [5.7, 8.939, 21.622], [7.523, 0.747, 18.268], [7.488, 10.041, 19.919], [5.703, 6.216, 21.816], [2.128, 2.144, 17.936], [7.45, 8.987, 23.581], [1.101, 7.983, 16.843], [7.452, 3.738, 23.582], [10.416, 5.687, 16.141], [0.449, 3.738, 23.58], [0.452, 5.106, 22.106], [9.203, 7.691, 23.209], [9.203, 6.218, 21.818], [0.611, 7.524, 19.543], [9.222, 3.268, 19.573], [1.305, 7.511, 14.362], [2.435, 8.098, 15.607], [6.214, 8.366, 15.476], [6.386, 3.436, 15.092], [8.501, 4.865, 13.944], [5.403, 3.011, 16.42], [7.477, 7.573, 19.787], [0.514, 2.305, 19.776], [1.149, 1.382, 12.602], [2.299, 10.09, 17.975], [8.723, 8.751, 11.341], [10.49, 7.256, 15.502], [4.202, 1.796, 16.298], [4.421, 0.179, 12.861], [9.292, 9.844, 17.973], [3.666, 7.155, 16.372], [9.222, 1.874, 18.058], [5.225, 6.656, 12.361], [5.627, 10.076, 18.015], [7.006, 5.07, 14.77], [9.296, 10.026, 16.14], [4.033, 4.84, 19.921]]}, "run_times": ["melt and quench of 2 cells with the learned potential PET-MAD, 64 runs (166 atoms): 2,185 to 6,612 s each on 4 vCPUs (AMD EPYC, Intel Xeon).", "r²SCAN relaxation, 128 runs (166 atoms): 106 to 1,053 s each on 16 vCPUs (AMD EPYC, Intel Xeon).", "HSE06 single point, 4 runs (166 atoms): 388 to 528 s each on 16 vCPUs (AMD EPYC)."]}